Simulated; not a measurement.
{"formula": "VCo2Pd", "space_group": "R-3m", "property": "orbital make-up of the electronic states", "method": {"name": "r²SCAN, with Löwdin's projections of the states", "program": "our DFT code", "known_error": "In our tests on 61 crystals, our DFT code and VASP agreed within 0.05 eV on a centre and 1 point on a share nine times in ten, but another choice of orbitals often changes a share by 10 to 60% of itself, and typically moves a centre by 0.1 eV, or by 0.3 for an early metal's d and 0.7 for a metal's p."}, "notes": ["Our DFT code projects the states on free atoms' orbitals, made orthogonal by Löwdin's method, and our own script averages over energy, so counts and shares are approximate.", "A shell's centre is the mean energy of the middle 80% of its filled states, over all its element's atoms, and its marks are the means around their 10% and 90% points. Its count includes its share of the bonds, so a formally empty shell has one too.", "Energies are from the Fermi level, and states are counted down to −12 eV, or −17 for V 3d. A shell may have gaps between its marks, so its centre is a mean and needn't be a level. Weight in a distant band can pull a mark far out, and the centre too.", "Densities of states are of both spins, and are converged to about 5%, except beside narrow peaks and in dips. Those at the Fermi level are averaged over about 0.1 eV, so beside a steep edge they take in its tail.", "The rest of the states lies in shells that aren't named, such as most elements' outer s, or in no orbital, as between the atoms. Most metals' empty p shells aren't projected on, so their neighbours' counts and shares take in part of that weight.", "The remaining notes are on the crystal's structure and ground state.", "r²SCAN puts the magnetic metals Cr, Fe and Co too low in energy beside many of their compounds, so one that has been made can seem unstable, most of all where that element is among its competing phases.", "r²SCAN can give a metal moments that are too large, or that the real one lacks, and can choose the wrong order."], "values": {"filled_shells": {"V 3d": {"electrons_per_atom": 3.9, "centre_eV": -2.51, "lower_mark_eV": -5.0, "upper_mark_eV": -0.6}, "Co 3d": {"electrons_per_atom": 7.8, "centre_eV": -2.5, "lower_mark_eV": -4.4, "upper_mark_eV": -0.9}, "Pd 4d": {"electrons_per_atom": 9.2, "centre_eV": -4.1, "lower_mark_eV": -5.9, "upper_mark_eV": -1.8}}, "states_at_the_fermi_level_per_eV_per_atom": 0.58, "mean_states_per_eV_per_atom_in_ranges_from_the_fermi_level": {"−1.5 to 0 eV": 1.07, "−0.3 to 0 eV": 0.57, "0 to 0.3 eV": 0.62, "0 to 1.5 eV": 1.34}, "shares_at_the_fermi_level_percent": {"Co 3d": 47, "V 3d": 29, "Pd 4d": 12, "the rest": 13}, "states_at_the_fermi_level_per_eV_per_atom_of_its_element": {"V 3d": 0.66, "Co 3d": 0.54, "Pd 4d": 0.27}}, "structure": {"cell": {"a": 5.206, "c": 18.888}, "sites": [["V", "3a", 0, 0, 0], ["V", "6c", 0, 0, 0.2131], ["Co", "18h", 0.1641, 0.8359, 0.5523], ["Pd", "9e", 0.5, 0, 0]], "relaxed_in": "r²SCAN", "starting_structure": "a guess, made by putting other elements into another crystal's structure, and relaxing or resizing it with learned potentials"}, "ground_state": {"method": "r²SCAN", "program": "our DFT code", "energy_above_hull_meV_per_atom": 85, "magnetic_order": "ferrimagnetic"}, "notes_on_the_results": {"notes": ["Within 1.5 eV of the Fermi level the density of states, per eV and atom and averaged over about 0.1 eV, is highest (2.02) at +0.90 eV. It stays above half of that from +0.43 to +1.43 eV. Within 1.5 eV of the Fermi level it is lowest (0.51) at −0.40 eV."]}, "run_times": {"this_property": ["Our DFT code, r²SCAN single point with density of states (12 atoms, 8×8×8 k-mesh, 15×15×15 k-mesh for the density of states, spin-polarised): 1.8 min on 16 vCPUs (Intel Xeon)."]}}